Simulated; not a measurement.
{"formula": "LaAuIn4", "space_group": "Cmcm", "property": "plasma frequency and Fermi velocity", "method": {"name": "r²SCAN", "program": "The DFT code and BoltzTraP2 26.3.1", "known_error": "In our tests on 28 metals, its plasma frequencies missed the measured ones by 13% in the median and were mostly too high, most of all in the magnets Fe and FeSn, at 1.7 and 2.6 times the measured."}, "notes": ["BoltzTraP2 interpolated the bands from 4215 irreducible k-points. The sums over the Fermi surface are at 300 K, without spin–orbit coupling. The plasma frequency is Drude's, unscreened. All electrons are taken to have one mean free path λ, which isn't calculated. Correlations that make electrons heavier are left out."], "values": {"plasma_frequency_eV": 4.23, "rms_fermi_velocity_1e5_m_per_s": 6.74, "resistivity_times_mean_free_path_1e-16_ohm_m2": 20.1, "lowest_plasma_frequency_eV": 3.79, "highest_plasma_frequency_eV": 4.5, "resistivity_times_mean_free_path_along_best_axis_1e-16_ohm_m2": 18.3, "resistivity_times_mean_free_path_along_worst_axis_1e-16_ohm_m2": 24.6}, "structure": {"cell": {"a": 4.58, "b": 17.417, "c": 7.552}, "sites": [["La", "4c", 0, 0.3845, 0.25], ["Au", "4c", 0, 0.7264, 0.25], ["In", "4a", 0, 0, 0], ["In", "4c", 0, 0.5682, 0.25], ["In", "8f", 0, 0.18, 0.0474]], "relaxed_in": "r²SCAN", "starting_structure": "a calculated one from the Alexandria database"}, "ground_state": {"method": "r²SCAN", "program": "dft", "energy_above_hull_meV_per_atom": 18, "magnetic_order": "none"}, "notes_on_the_results": {"notes": ["The plasma frequency is 4.50 eV along c, 4.37 along a and 3.79 along b, with a root mean square of 4.23. On their own k-mesh, these sums have 0.38 states per eV and atom at the Fermi level.", "The resistivity times λ is 18.3 × 10⁻¹⁶ Ω m² along c, 18.5 along a and 24.6 along b, with a harmonic mean of 20.1.", "The remaining notes are on the crystal's structure and ground state.", "The crystal's relaxation began in space group P2_1/m with 12 atoms in the primitive cell, and ended within 0.03 Å of the higher symmetry of space group Cmcm."]}, "run_times": {"this_property": ["r²SCAN single point with band energies, 11 runs (12 atoms, 162 k-points): from 13 s (bands at 84 k-points) to 1.7 min (bands at 1,405 k-points) on 16 vCPUs (AMD EPYC), summing to 9.1 min.", "BoltzTraP2, band interpolation and Boltzmann transport, 4 runs (12 atoms): from 4 s (7 bands, 84 irreducible k-points) to 16 s (8 bands, 1,510 irreducible k-points) on 4 vCPUs (Intel Xeon), summing to 33 s.", "BoltzTraP2, band interpolation and Boltzmann transport (12 atoms, 8 bands, 4,215 irreducible k-points): 1.9 min on 32 vCPUs (AMD EPYC).", "Together these used 3.5 vCPU-hours."]}}